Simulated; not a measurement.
{"formula": "UPCl10", "space_group": "P-1", "property": "band gap", "method": {"name": "HSE06, without phonons or spin–orbit coupling", "program": "dft", "known_error": "We have no test on such magnets, and in our tests on four magnetic dioxides of actinides HSE06 missed the measured gap by 0.3 eV on average."}, "notes": ["The least direct gap is taken within one spin.", "Spin–orbit coupling, which is left out, splits a partly filled f shell, and may change this gap markedly.", "Coordinates of k are in the reciprocal axes of the conventional cell.", "The remaining notes are on the crystal's structure and ground state.", "A partly filled 5f shell has several states in r²SCAN, and a calculation can end in one that is up to 0.1 eV per atom above the lowest, with another gap and another ranking of the magnetic orders. In our tests against measurement, r²SCAN bound uranium's fluorides and chlorides too strongly, by 0.06 to 0.24 eV per atom, and most at its highest valences.", "The ground state's moments on uranium are the spins alone, without the orbital moments that spin–orbit coupling brings. The real moments on uranium, and their order, may be quite different, or they may vanish.", "r²SCAN puts the filled 5f levels of uranium too high and the empty ones too low, so the real gap may be much wider than r²SCAN's, as it was by 1.5 to 2 eV in our tests of three dioxides.", "r²SCAN+rVV10 can choose the wrong magnetic order, or give one to a crystal that really has none."], "caution": "The crystal's structure or ground state is in some doubt; see the notes after the results.", "structure": {"cell": {"a": 6.946, "b": 7.313, "c": 13.542, "alpha": 90.06, "beta": 92.1, "gamma": 105.7}, "sites": [["U", "1a", 0, 0, 0], ["U", "1b", 0, 0, 0.5], ["P", "2i", 0.3754, 0.5882, 0.2601], ["Cl", "2i", 0.1239, 0.2968, 0.6071], ["Cl", "2i", 0.1034, 0.0044, 0.1798], ["Cl", "2i", 0.1154, 0.5223, 0.1906], ["Cl", "2i", 0.1391, 0.8069, 0.6246], ["Cl", "2i", 0.2496, 0.319, 0.9777], ["Cl", "2i", 0.2595, 0.8299, 0.9539], ["Cl", "2i", 0.3321, 0.0843, 0.4186], ["Cl", "2i", 0.3382, 0.5816, 0.402], ["Cl", "2i", 0.4723, 0.1597, 0.778], ["Cl", "2i", 0.4799, 0.5946, 0.7762]], "relaxed_in": "r²SCAN+rVV10", "starting_structure": "a calculated one from the Materials Project"}, "values": {"band_gap_eV": 3.77, "gap_type": "indirect", "valence_top_at": "zone-boundary point k = (0.5, 0, 0)", "conduction_bottom_at": "zone-boundary point k = (0, 0.5, 0)", "least_direct_gap_eV": 3.8, "least_direct_gap_at": "zone-boundary point k = (0.5, 0, 0)", "band_gap_with_spin_orbit_eV": null}, "ground_state": {"method": "r²SCAN+rVV10", "program": "dft", "energy_above_hull_meV_per_atom": 0, "band_gap_eV": 1.62, "band_gap_with_spin_orbit_eV": 1.35, "magnetic_order": "ferromagnetic", "kind_of_order_is_decided_in_this_method": false}, "notes_on_the_results": {"notes": ["Both edges belong to the majority spin.", "HSE06 with spin–orbit coupling isn't set up here for magnets. The change that the coupling makes in r²SCAN+rVV10 would leave a gap of 3.50 eV, but what it does to this partly filled shell there needn't hold in HSE06.", "The remaining notes are on the crystal's structure and ground state.", "The magnetic order is undecided, since the lowest states are too close to rank with confidence.", "The gap depends on the order: in r²SCAN+rVV10 and on the same k-points, another state, with opposed spins and no net moment, has a gap that is 0.07 eV wider."]}, "run_times": {"this_property": ["HSE06 single point with band energies, 2 runs (24 atoms, 12 k-points, bands at 7 k-points, spin-polarised): 7.8 to 8.1 min each on 32 vCPUs (AMD EPYC).", "PBEsol+U single point, 2 runs (24 atoms, 6 k-points, spin-polarised): 25 to 30 s each on 4 vCPUs (AMD EPYC).", "PBEsol+U search for the lowest filling of the orbitals (24 atoms, 6 k-points, spin-polarised, light settings): 4.7 min on 4 vCPUs (AMD EPYC).", "Together these used 8.8 vCPU-hours."]}}